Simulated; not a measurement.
{"material": "amorphous Sn₅₂Zn₂₈Al₂₀ oxide", "family": "amorphous oxide semiconductors", "design": {"base": "Sn", "second": "Zn", "second_percent": 28, "third": "Al", "third_percent": 20, "fourth": null, "fourth_percent": 0}, "nominal_atomic_percent": {"Al": 7.63, "O": 61.83, "Sn": 19.85, "Zn": 10.69}, "method": "One cell of this glass, which learned potentials quenched from the melt and DFT then relaxed. One cell's values scatter about the glass's. Springs kept the hot anions from pairing. So fast a quench leaves more disorder than a real glass has, and the composition may really crystallise or unmix. VASP then calculated the cells in r²SCAN+rVV10 at one k-point, without spin. A cell counts as relaxed if no force is over 0.15 eV/Å. A learned potential proposes how the ions follow a strain or a field, and directions in which it slides are pinned. That can leave one cell's modulus a fifth too high. The moduli are Voigt's averages, an upper bound. Neighbours are counted within 1.32 times the cation's usual distance to its three nearest anions, and their means are over the cations. The mean bond length averages each kind of bond's median. The formation energy is from the elements' crystals and molecules, whose runs had their own cutoff and k-meshes, with no correction. The electrons' responses are plain r²SCAN's. ε∞ is from our DFT code, by perturbation theory on a 3×3×3 mesh, with the cells as VASP had relaxed them. The ions' part of κ is VASP's, with Born charges from a finite field at one k-point. The spectrum is VASP's, of independent electrons on a 3×3×3 mesh, with the empty bands raised by HSE06's shift. Tauc's line is fitted where α is 30,000 to 200,000 per cm, and no gap is given where it ends well below the cells' lowest transitions. The index is at 633 nm, from our DFT code's ε∞, with that spectrum's dispersion.", "check_against_measurements": {"summary": "Against measurements on dense films and bulk glasses of oxides and oxynitrides, this method's mean error, and its root-mean-square error in a change, were: density 1% low and 5% (45 cases); Young's modulus 18% low and 21% (29 cases); index 1% high and 3% (34 cases); dielectric constant κ 3% low and 37% (76 cases); Tauc gap 13% low and 23% (31 cases, and 1 with no value). Over amorphous materials of all sorts, they were 1% high and 2% for 50 bond lengths, and 1% high and 13% for 53 coordination numbers. No formation energy or thermal conductivity was compared. Those cases had ε∞ from VASP's finite field at one k-point, so the index and κ with our DFT code's ε∞ haven't been compared with measurements.", "properties": {"density": {"bar": "met", "least_change_taken_as_resolved": "12%"}, "Young's modulus": {"bar": "missed, with an error in a change of 21% (23% among films), against a bar of 11% and 64% for predicting no change", "least_change_taken_as_resolved": "26%"}, "refractive index": {"bar": "missed, with an error in a change of 4.1% among films, against a bar of 3.5% and 19% for predicting no change", "least_change_taken_as_resolved": "7%"}, "dielectric constant κ": {"bar": "missed, with an error in a change of 37% (45% among films), against a bar of 15% and 90% for predicting no change", "least_change_taken_as_resolved": "57%"}, "mean bond length": {"bar": "missed, with an error in a change of 2.7% among films, against a bar of 2% and 22% for predicting no change", "least_change_taken_as_resolved": "4%"}, "mean coordination number": {"bar": "missed, with an error in a change of 13% (15% among films), against a bar of 10% and 69% for predicting no change", "least_change_taken_as_resolved": "17%"}}}, "atoms_in_the_cell": {"Al": 8, "O": 63, "Sn": 20, "Zn": 11}, "density_g_per_cm3": 5.784, "youngs_modulus_gpa": 141.0, "mean_coordination": 5.205, "mean_bond_length_angstrom": 1.994, "formation_energy_ev_per_atom": -2.012, "static_dielectric_constant": 12.589, "refractive_index": 2.016, "bulk_modulus_gpa": 124.968, "shear_modulus_gpa": 53.737, "electronic_dielectric_constant": 3.909, "hse06_gap_between_levels_at_gamma_ev": 2.713, "failures": [], "structure_from_the_learned_potential": {"cubic_cell_side_angstrom": 10.748, "positions_angstrom": {"Al": [[7.631, 0.707, 3.21], [8.355, 8.257, 8.586], [0.986, 0.339, 9.145], [4.277, 4.156, 4.447], [7.001, 3.247, 3.232], [0.709, 1.005, 5.833], [3.424, 3.942, 1.903], [4.852, 2.565, 9.734]], "O": [[8.163, 10.171, 4.441], [10.669, 4.599, 4.714], [3.577, 3.055, 0.255], [3.988, 9.913, 8.288], [1.521, 9.357, 9.696], [10.744, 0.305, 10.675], [4.283, 8.71, 10.553], [9.832, 1.853, 5.537], [7.641, 0.605, 7.047], [10.628, 6.44, 7.097], [5.906, 4.466, 3.743], [3.787, 10.636, 2.921], [9.398, 0.866, 2.821], [5.224, 0.981, 10.547], [3.216, 6.412, 9.919], [5.012, 1.677, 8.022], [4.599, 5.193, 1.474], [9.714, 7.846, 4.413], [8.594, 3.957, 3.343], [9.488, 9.09, 9.594], [3.799, 3.804, 8.581], [2.614, 7.532, 2.006], [0.012, 0.686, 7.653], [7.079, 2.048, 1.91], [8.587, 1.775, 9.457], [5.492, 10.633, 5.653], [3.524, 8.766, 4.82], [1.075, 1.556, 3.918], [8.654, 4.563, 0.259], [7.42, 3.126, 6.885], [4.389, 2.916, 5.739], [8.491, 6.587, 9.045], [1.413, 7.123, 4.75], [1.379, 2.778, 6.49], [7.141, 9.701, 10.737], [6.283, 8.255, 5.092], [6.346, 6.976, 0.249], [2.459, 5.319, 6.85], [7.688, 6.736, 2.789], [0.767, 9.741, 2.183], [7.87, 5.902, 5.34], [2.291, 1.47, 9.001], [9.007, 8.621, 6.953], [6.239, 3.597, 10.187], [9.14, 8.927, 1.712], [9.685, 4.019, 7.548], [6.498, 10.223, 2.51], [4.191, 2.579, 2.879], [5.386, 7.844, 2.621], [0.192, 6.877, 10.7], [6.391, 5.494, 8.109], [1.919, 4.779, 1.17], [4.187, 7.316, 7.521], [0.603, 4.483, 9.593], [10.583, 5.996, 2.426], [10.69, 3.024, 1.782], [2.594, 0.726, 5.949], [2.831, 4.544, 3.56], [1.879, 8.449, 7.105], [4.573, 5.851, 5.229], [6.777, 9.02, 8.174], [0.325, 10.011, 5.177], [6.871, 1.871, 4.35]], "Sn": [[2.538, 4.494, 10.015], [3.006, 8.232, 8.911], [9.263, 5.92, 3.877], [5.53, 10.006, 9.557], [7.093, 5.412, 9.967], [5.171, 9.52, 3.892], [10.61, 4.85, 0.805], [0.613, 4.607, 6.59], [9.085, 2.042, 7.487], [0.105, 8.172, 6.09], [0.075, 8.834, 0.355], [6.256, 6.428, 4.213], [3.021, 7.038, 5.896], [7.374, 9.567, 6.212], [4.241, 7.019, 0.967], [6.117, 1.812, 6.272], [10.222, 2.794, 3.776], [9.914, 9.675, 3.519], [7.204, 8.349, 1.533], [3.105, 2.201, 7.34]], "Zn": [[3.633, 9.95, 6.433], [4.571, 5.406, 7.69], [0.3, 1.131, 1.595], [8.729, 0.038, 10.098], [1.733, 6.084, 3.04], [5.032, 1.186, 1.713], [10.38, 6.171, 8.981], [2.428, 9.126, 3.029], [7.826, 2.707, 0.21], [7.934, 4.979, 7.025], [2.991, 1.449, 3.956]]}}, "structure_relaxed_by_dft": {"cubic_cell_side_angstrom": 10.741, "positions_angstrom": {"Al": [[7.626, 0.707, 3.209], [8.345, 8.235, 8.578], [0.987, 0.332, 9.137], [4.28, 4.142, 4.435], [6.996, 3.246, 3.23], [0.712, 1.005, 5.828], [3.421, 3.944, 1.903], [4.85, 2.565, 9.733]], "O": [[8.162, 10.169, 4.445], [10.663, 4.599, 4.717], [3.579, 3.049, 0.267], [3.982, 9.908, 8.279], [1.52, 9.348, 9.692], [10.73, 0.3, 10.655], [4.287, 8.71, 10.539], [9.827, 1.853, 5.536], [7.638, 0.6, 7.048], [10.619, 6.437, 7.088], [5.902, 4.471, 3.729], [3.792, 10.645, 2.916], [9.389, 0.869, 2.819], [5.21, 0.982, 10.546], [3.196, 6.412, 9.914], [5.016, 1.664, 8.024], [4.593, 5.198, 1.455], [9.716, 7.846, 4.404], [8.586, 3.958, 3.349], [9.476, 9.056, 9.597], [3.801, 3.788, 8.581], [2.6, 7.537, 1.993], [0.02, 0.677, 7.642], [7.077, 2.045, 1.911], [8.581, 1.77, 9.443], [5.483, 10.63, 5.645], [3.515, 8.752, 4.801], [1.074, 1.56, 3.93], [8.647, 4.558, 0.266], [7.42, 3.129, 6.867], [4.392, 2.924, 5.746], [8.486, 6.563, 9.028], [1.406, 7.104, 4.761], [1.384, 2.777, 6.489], [7.128, 9.703, 10.733], [6.278, 8.249, 5.09], [6.347, 6.976, 0.249], [2.459, 5.318, 6.864], [7.684, 6.738, 2.783], [0.767, 9.741, 2.179], [7.862, 5.905, 5.339], [2.287, 1.472, 8.994], [9.004, 8.61, 6.951], [6.24, 3.592, 10.186], [9.138, 8.909, 1.714], [9.683, 4.014, 7.55], [6.501, 10.213, 2.519], [4.196, 2.597, 2.899], [5.372, 7.841, 2.622], [0.191, 6.862, 10.695], [6.379, 5.481, 8.108], [1.913, 4.766, 1.168], [4.189, 7.313, 7.512], [0.602, 4.467, 9.583], [10.573, 5.993, 2.425], [10.681, 3.03, 1.788], [2.595, 0.729, 5.941], [2.831, 4.556, 3.561], [1.877, 8.448, 7.101], [4.569, 5.844, 5.223], [6.774, 9.011, 8.172], [0.33, 10.008, 5.172], [6.861, 1.87, 4.347]], "Sn": [[2.54, 4.49, 10.007], [3.005, 8.228, 8.902], [9.257, 5.921, 3.877], [5.526, 10.015, 9.541], [7.086, 5.407, 9.964], [5.165, 9.517, 3.892], [10.601, 4.85, 0.801], [0.614, 4.604, 6.591], [9.083, 2.039, 7.479], [0.106, 8.17, 6.084], [0.079, 8.819, 0.363], [6.251, 6.428, 4.208], [3.025, 7.031, 5.889], [7.368, 9.556, 6.211], [4.236, 7.028, 0.964], [6.115, 1.809, 6.273], [10.217, 2.796, 3.777], [9.91, 9.675, 3.515], [7.199, 8.351, 1.528], [3.109, 2.198, 7.334]], "Zn": [[3.616, 9.933, 6.421], [4.566, 5.391, 7.669], [0.28, 1.142, 1.571], [8.723, 0.025, 10.08], [1.727, 6.089, 3.039], [5.034, 1.189, 1.721], [10.388, 6.168, 8.968], [2.425, 9.136, 3.018], [7.83, 2.695, 0.212], [7.935, 4.985, 7.028], [2.992, 1.449, 3.962]]}}, "run_times": ["r²SCAN response to a field in our DFT code, 4 runs (100 to 102 atoms): 26 to 33 s each on one H100."]}